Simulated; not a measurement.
{"series": "Mo through openings in monolayer 1T-ZrS₂", "what_changes": "the opening", "about": "These values are gathered from the members' own records, and the series may have further members that aren't given here. A pair of members is compared in the methods that have both. The methods disagree on it if two put it in opposite orders, each by more than any stated margin, and it's otherwise too close to tell if one is within that margin. Signs are counted likewise. A percentage is null where the mean size is within the margin. Agreement between methods doesn't show that they're right.", "quantities": [{"quantity": "the barrier for one neutral atom to pass through, from where it lands on the upper face (0 where it falls into the opening; a low one can hide a deep trap, as it leaves out the energy to get away), in eV", "methods_and_checks": ["Plane-wave PAW DFT in our DFT code, on a neutral, free-standing sheet. r²SCAN+rVV10 (in TaS₂ and NbS₂, rev-vdW-DF2) relaxed the minima and paths, which the learned potential PET-MAD-S 1.6 proposed, and the other functionals are single points at its structures. The barriers are unchecked, as we found no measured one for a metal's passage through a known opening. Against related measurements, mostly on supported sheets or bulk crystals, r²SCAN+rVV10 missed two of our marks. Taking a top under the free atom's energy plus 0.3 eV as passable, it gave 4 of 5 reported outcomes (3 of them inferred with DFT's help), but not the only one that was blocked, Au at bilayer silica. For K on graphene it gave a binding 46% (0.46 eV) stronger, and a height just over 7% lower, than those on graphite, against marks of 25% and 7%. It met our marks on 6 bond lengths in graphene's holes (1.2% off on average; 4 are EXAFS fits of N-doped carbon powders) and on adatoms' sites and magnetism (5 of 6 right, but not Co's site). The search can miss a lower path or minimum. A second one, with other random starts and twice the effort, moved 5 of 58 random cases' barriers by over 0.1 eV: one down by 0.4 eV (53%), and four up by 8 to 14%. Another learned potential led DFT to a barrier over 0.1 eV lower in 2 of 27 (by 4 to 5%), and to such a deeper minimum in 1 of 28 (by 7% of its binding). Cells about twice as large moved 10 barriers by 0.05 eV on average (1.5% of their mean, but 45% of the smallest), and their binding energies by up to 7%, though the cases that depend most on the k-mesh weren't among them. In 4 cases VASP, on the same structures, differed by up to 0.02 eV in the barrier (at most 8%) and up to 0.13 eV in the binding energy (29% of that one)."], "members": [{"member": "no defect", "note": "The finer k-mesh moved r²SCAN+rVV10's binding energy from 3.92 to 3.56 eV, so it probably depends on the cell's size too.", "r²SCAN+rVV10": 2.63, "HSE06+rVV10": 2.67, "rev-vdW-DF2": 2.36, "RPBE": 2.36}, {"member": "one S vacancy in the upper face", "note": "In r²SCAN+rVV10 the cell's moment is 0 μB at the upper landing and 2 at the top, so the barrier assumes that the spin changes freely on the way. The top is a crossing of two electronic states, and not a smooth saddle. Other functionals would put that crossing elsewhere, so their single points there are probably too low.", "r²SCAN+rVV10": 1.88, "HSE06+rVV10": 1.97, "rev-vdW-DF2": 1.6, "RPBE": 1.61}]}, {"quantity": "the atom's binding energy in the deepest minimum that was found at the opening with the sheet's atoms in their places, from the free atom (positive where it binds), in eV", "methods_and_checks": ["Plane-wave PAW DFT in our DFT code, on a neutral, free-standing sheet. r²SCAN+rVV10 (in TaS₂ and NbS₂, rev-vdW-DF2) relaxed the minima and paths, which the learned potential PET-MAD-S 1.6 proposed, and the other functionals are single points at its structures. The barriers are unchecked, as we found no measured one for a metal's passage through a known opening. Against related measurements, mostly on supported sheets or bulk crystals, r²SCAN+rVV10 missed two of our marks. Taking a top under the free atom's energy plus 0.3 eV as passable, it gave 4 of 5 reported outcomes (3 of them inferred with DFT's help), but not the only one that was blocked, Au at bilayer silica. For K on graphene it gave a binding 46% (0.46 eV) stronger, and a height just over 7% lower, than those on graphite, against marks of 25% and 7%. It met our marks on 6 bond lengths in graphene's holes (1.2% off on average; 4 are EXAFS fits of N-doped carbon powders) and on adatoms' sites and magnetism (5 of 6 right, but not Co's site). The search can miss a lower path or minimum. A second one, with other random starts and twice the effort, moved 5 of 58 random cases' barriers by over 0.1 eV: one down by 0.4 eV (53%), and four up by 8 to 14%. Another learned potential led DFT to a barrier over 0.1 eV lower in 2 of 27 (by 4 to 5%), and to such a deeper minimum in 1 of 28 (by 7% of its binding). Cells about twice as large moved 10 barriers by 0.05 eV on average (1.5% of their mean, but 45% of the smallest), and their binding energies by up to 7%, though the cases that depend most on the k-mesh weren't among them. In 4 cases VASP, on the same structures, differed by up to 0.02 eV in the barrier (at most 8%) and up to 0.13 eV in the binding energy (29% of that one)."], "members": [{"member": "no defect", "note": "The finer k-mesh moved r²SCAN+rVV10's binding energy from 3.92 to 3.56 eV, so it probably depends on the cell's size too.", "r²SCAN+rVV10": 3.56, "HSE06+rVV10": 3.51, "rev-vdW-DF2": 4.62, "RPBE": 3.62}, {"member": "one S vacancy in the upper face", "note": "The top is a crossing of two electronic states, and not a smooth saddle. Other functionals would put that crossing elsewhere, so their single points there are probably too low.", "r²SCAN+rVV10": 3.98, "HSE06+rVV10": 4.15, "rev-vdW-DF2": 4.66, "RPBE": 3.66}]}]}